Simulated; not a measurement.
{"formula": "GaAsO4", "space_group": "P3_121", "property": "relaxed structure and ground state", "method": {"name": "r²SCAN+D4", "program": "dft", "in_general": "The crystal is relaxed with density functional theory in a plane-wave PAW code, using r²SCAN+D4, with spin. That is r²SCAN, a meta-GGA functional, with the D4 correction for dispersion forces. DFT starts from a learned potential's guess (PET-MAD or PET-OMat) where that lies near the starting structure, and from the starting structure too where the guess goes far. A few collinear magnetic orders are tried wherever a moment survives, and the relaxation keeps the starting symmetry unless such an order lowers it. All this is at 0 K, for perfectly ordered crystals, without zero-point energy, spin–orbit coupling or a Hubbard U. D4 adds an attraction between pairs of atoms, whose strength goes by their elements, their numbers of neighbours and their estimated charges, and a term for triples. For many elements the pairs' strength can change abruptly with the number of neighbours, which put steps of up to 40 meV per atom in the energies of their measured crystals as we scaled the cells. Such steps turned up with Be, Na, Mg, K, Ca, Cr, Mn, Fe, Co, Ni, Rb, Sr, Tc, Ru, Pd, In, Sn, Cs, Ba, Eu, Re, Os, Tl and Pb, though seldom with some of them. Smaller ones, of up to about 7 meV per atom, also turned up with some of the other elements, most often Mo and W."}, "structure": {"cell": {"a": 4.947, "c": 11.394}, "sites": [["Ga", "3a", 0.4483, 0, "1/3"], ["As", "3b", 0.4456, 0, "5/6"], ["O", "6c", 0.0737, 0.6781, 0.2845], ["O", "6c", 0.0936, 0.7006, 0.7961]], "relaxed_in": "r²SCAN+D4", "starting_structure": "a measured one from the Crystallography Open Database", "before_relaxation": {"space_group": "P3_121", "cell": {"a": 4.993, "c": 11.366}, "sites": [["Ga", "3a", 0.4504, 0, "1/3"], ["As", "3b", 0.4499, 0, "5/6"], ["O", "6c", 0.091, 0.6915, 0.2859], ["O", "6c", 0.0955, 0.6965, 0.7912]]}}, "values": {"volume_Å3_per_atom": 13.41, "density_g_per_cm3": 4.3, "formation_energy_eV_per_atom": -1.683, "band_gap_eV": 4.17, "least_direct_gap_eV": 4.23, "magnetic_order": "none"}, "measured": ["Measured at 293 K: a = 4.993 Å and c = 11.366 Å (Revue de Chimie Minerale 20, 338, 1983; COD 1518033). The relaxed volume is 1.6% smaller. In the measured cell, the relaxed fractional coordinates put every atom within 0.08 Å of its measured place."], "notes_on_the_results": {"notes": ["Relaxed GaAsO₄: space group P3_121, 18 atoms in the primitive cell, 13.41 Å³ per atom, 4.30 g/cm³", "Neighbours: Ga has 4 O (2 at 1.82 and 2 at 1.84 Å) [GaO₄ tetrahedron, angles 104 to 114°]. As has 4 O (2 at 1.68 and 2 at 1.69 Å) [AsO₄ tetrahedron, angles 106 to 114°]. O1 has 1 As at 1.69 Å and 1 Ga at 1.82 Å (As–O–Ga 128°). O2 has 1 As at 1.68 Å and 1 Ga at 1.84 Å (As–O–Ga 127°).", "Formation energy: −1.683 eV per atom, from α-Ga (space group Cmce), grey As (space group R-3m) and O₂ molecules.", "Magnetism: no moments survive from a start with parallel spins.", "Band gap (r²SCAN+D4): 4.17 eV, indirect, from M to Γ. The least direct gap is 4.23 eV, at Γ."]}, "run_times": {"this_calculation": ["r²SCAN+D4 single point, 2 runs (18 atoms): 13 s (50 k-points, spin-polarised) and 15 s (243 k-points) on 4 vCPUs (AMD EPYC).", "r²SCAN+D4 relaxation (18 atoms, 50 k-points, 7 steps): 15 s on 4 vCPUs (AMD EPYC).", "r²SCAN+D4 single point with band energies (18 atoms, 50 k-points, bands at 52 k-points): 8 s on 16 vCPUs (AMD EPYC).", "r²SCAN+D4 single point with band energies (18 atoms, 50 k-points, bands at 27 k-points): 14 s on 4 vCPUs (AMD EPYC).", "Together these used 5.9 vCPU-minutes."]}}